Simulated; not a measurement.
{"formula": "AgGa3As2Se2", "space_group": "P-4m2", "property": "point defect", "of": {"defect": "O on As's site"}, "method": {"name": "r²SCAN supercell at one k-point, searched from several starting structures in PBEsol, corrected for its size, and set against HSE06's band edges", "program": "VASP 6.6.1, with our DFT code for the band edges and the permittivity, and pydefect 0.10.1 for the correction", "known_error": "Twenty donors' levels were 0.15 eV from measured ones on average, but the seven deeper than 0.1 eV were 0.4 off and the worst 1.4; formation energies were 0.5 eV off for Schottky and Frenkel pairs, nearly all in halides, and a like calculation of neutral oxygen vacancies was 0.8 eV off."}, "notes": ["Charges from +1 to −1 were calculated, in a supercell of 64 atoms whose images lie 11.3 Å apart. There, at one mean-value k-point, away from Γ, VASP relaxed nine defect structures with PBEsol, and then, with r²SCAN, the best at each charge that the defect held. A relaxation stops, often at its first step in the second functional, once it is predicted to gain under 4 meV more in the first or 8 meV in the second, and that gain is counted. One that runs out of steps may have up to 50 meV left. The size correction (after Kumagai and Oba) uses a static permittivity of 10.4 to 11.9 by axis, from our DFT code's perturbation theory with r²SCAN. That functional gives this crystal a direct gap of only 0.45 eV, so the permittivity is a rough one, from a coarse k-mesh that avoids the points of high symmetry.", "O₂ is taken as no richer than at 1000 K and 1 bar, and all else is at 0 K.", "Only the nearest neighbours are listed, so longer bonds may be left out.", "The remaining notes are on the crystal's structure and ground state.", "r²SCAN puts Cu's and Ag's filled d levels too high, so such a compound's gap is typically 0.6 to 1.1 eV too narrow, and can close."], "structure": {"cell": {"a": 3.992, "c": 11.979}, "sites": [["Ag", "1a", 0, 0, 0], ["Ga", "1d", 0, 0, 0.5], ["Ga", "2f", 0.5, 0.5, 0.2637], ["As", "2g", 0, 0.5, 0.3815], ["Se", "2g", 0, 0.5, 0.855]], "relaxed_in": "r²SCAN", "starting_structure": "a calculated one, made by putting other elements into a structure from the Materials Project or the Crystallography Open Database and relaxing it with the learned potential PET-OMat"}, "values": {"host_band_gap_eV": 0.94, "stable_charges": [1, 0], "transition_levels": [{"charges": "+1/0", "above_valence_band_eV": 0.71, "below_conduction_band_eV": 0.23}], "formation_energy_with_fermi_level_at_valence_band_top_eV": {"+1": 1.81, "0": 2.52, "-1": 3.5}, "formation_energy_with_fermi_level_in_mid_gap_eV": 2.28, "growth_for_these_energies": {"favours_the_defect": "most", "chemical_potentials_from_elements_at_0_K_eV": {"O": -3.08, "As": -0.3}, "in_equilibrium_with": ["the phases into which the crystal would decompose, in its place", "elemental Ag", "solid AgGaSe₂ from the Materials Project", "solid Ga₂O₃ from the Materials Project", "solid GaSe from the Materials Project"]}, "unpaired_electrons": {"+1": 0, "0": 1}, "capture_of_a_carrier": {"charge_before": 0, "captures": "hole", "zero_phonon_line_eV": 0.71, "relaxation_energy_eV": 0.12, "mean_phonon_energy_meV": 25, "huang_rhys_factor": 4.8, "classical_barrier_to_nonradiative_capture_eV": 0.73, "emission_peak_if_radiative_eV": 0.59, "emission_width_at_300_K_eV": 0.19}}, "ground_state": {"method": "r²SCAN", "program": "our DFT code", "energy_above_hull_meV_per_atom": 16, "magnetic_order": "none"}, "notes_on_the_results": {"notes": ["Aligned by the mean electrostatic potential, HSE06's valence-band top lies 0.28 eV below r²SCAN's, and its conduction-band bottom 0.24 eV above r²SCAN's, whose gap is 0.43 eV with the supercell's settings. Unless it is said below, a deep level stays put while those edges move, so its depth changes by that edge's shift.", "No negative state was found to be stable in the gap (though the crossing (0/−1) lies only 0.03 eV inside the conduction band).", "At a charge of +1, it has 4 Ga at 2.13 to 2.21 Å, where As had 4 Ga at 2.45 Å. At a charge of 0, with one unpaired electron and 34% of the atoms' spin on three Ga and one O, it has 4 Ga at 2.09 to 2.18 Å, where As had 4 Ga at 2.45 Å.", "These energies put the crystal 16 meV per atom above its competing phases of other formulas, which is within the functional's error, so it is taken as level with them, which narrows the chemical potentials' range or fixes them.", "At a charge of 0 the defect can capture a hole from the valence-band top, which frees 0.71 eV. The atoms then move, by 1.6 amu^½ Å in mass-weighted distance, and give 0.12 eV to phonons, so the emission peaks at 0.59 eV. Of that relaxation, 0.03 eV is the correction for the cell's size, mostly for the ions' polarisation beyond it. The motion and its forces are only those within the cell. By the forces that set off that motion, the phonons' mean energy is 25 meV, and so the Huang–Rhys factor is 4.8. That makes the band 0.13 eV wide at half its height in the cold, and 0.19 eV at 300 K. The two states' parabolas cross 0.73 eV up, which is the classical barrier to capture without light. Any error in HSE06's gap passes into these energies. Stiff modes rule the phonons' mean energy, so the Huang–Rhys factor is a lower bound. In our tests in GaN, this method's emission peaks were 0.15 to 0.9 eV too low."]}, "run_times": {"this_property": ["Our DFT code, r²SCAN single point (8 atoms, 50 k-points): 8 s on 4 vCPUs (AMD EPYC).", "Our DFT code, HSE06 single point with band energies (8 atoms, 147 k-points, bands at 1 k-point): 65 s on 16 vCPUs (AMD EPYC).", "Our DFT code, HSE06 single point (8 atoms, 147 k-points): 44 s on 16 vCPUs (AMD EPYC).", "Our DFT code, r²SCAN single point with band energies (8 atoms, 150 k-points, bands at 4 k-points): 10 s on 4 vCPUs (AMD EPYC).", "Our DFT code, r²SCAN DFPT permittivity and Born charges with their ground state (8 atoms, 50 k-points): 4.7 min on 4 vCPUs (AMD EPYC).", "Our DFT code, r²SCAN DFPT Γ-point phonons with their ground state (8 atoms, 50 k-points): 18 min on 4 vCPUs (AMD EPYC).", "pydefect, finite-size charge corrections, 11 runs: 2 to 3 s each on 4 vCPUs, summing to 30 s.", "Its runs, timed or not, include those on the perfect crystal, and any on an element, but not those behind its hull of competing phases."]}}